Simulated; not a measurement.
{"formula": "La2Ir4SnSb3", "space_group": "P-4m2", "property": "plasma frequency and Fermi velocity", "method": {"name": "r²SCAN", "program": "The DFT code and BoltzTraP2 26.3.1", "known_error": "In our tests on 28 metals, its plasma frequencies missed the measured ones by 13% in the median and were mostly too high, most of all in the magnets Fe and FeSn, at 1.7 and 2.6 times the measured."}, "notes": ["BoltzTraP2 interpolated the bands from 616 irreducible k-points. The sums over the Fermi surface are at 300 K, without spin–orbit coupling. The plasma frequency is Drude's, unscreened. All electrons are taken to have one mean free path λ, which isn't calculated. Correlations that make electrons heavier are left out."], "values": {"plasma_frequency_eV": 3.53, "rms_fermi_velocity_1e5_m_per_s": 4.09, "resistivity_times_mean_free_path_1e-16_ohm_m2": 17.7, "lowest_plasma_frequency_eV": 2.85, "highest_plasma_frequency_eV": 3.82, "resistivity_times_mean_free_path_along_best_axis_1e-16_ohm_m2": 15.4, "resistivity_times_mean_free_path_along_worst_axis_1e-16_ohm_m2": 25.6}, "structure": {"cell": {"a": 4.475, "c": 10.852}, "sites": [["La", "2g", 0, 0.5, 0.2478], ["Ir", "1a", 0, 0, 0], ["Ir", "1b", 0.5, 0.5, 0], ["Ir", "2g", 0, 0.5, 0.6287], ["Sn", "1c", 0.5, 0.5, 0.5], ["Sb", "1d", 0, 0, 0.5], ["Sb", "2g", 0, 0.5, 0.8656]], "relaxed_in": "r²SCAN", "starting_structure": "a calculated one from the Alexandria database"}, "ground_state": {"method": "r²SCAN", "program": "dft", "energy_above_hull_meV_per_atom": 12, "magnetic_order": "none"}, "notes_on_the_results": {"notes": ["The plasma frequency is 3.82 eV in the ab plane and 2.85 along c, with a root mean square of 3.53. On their own k-mesh, these sums have 0.62 states per eV and atom at the Fermi level.", "The resistivity times λ is 15.4 × 10⁻¹⁶ Ω m² in the ab plane and 25.6 along c, with a harmonic mean of 17.7."]}, "run_times": {"this_property": ["r²SCAN single point with band energies (10 atoms, 196 k-points, bands at 50 k-points): 38 s on 4 vCPUs (AMD EPYC).", "r²SCAN single point with band energies, 6 runs (10 atoms, 196 k-points): from 17 s (bands at 105 k-points) to 41 s (bands at 320 k-points) on 16 vCPUs (AMD EPYC), summing to 3.2 min.", "BoltzTraP2, band interpolation and Boltzmann transport, 4 runs (10 atoms, 7 bands): from 5 s (105 irreducible k-points) to 7 s (616 irreducible k-points) on 4 vCPUs (AMD EPYC), summing to 23 s.", "Together these used 55 vCPU-minutes."]}}